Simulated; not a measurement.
{"formula": "Sc2RuAl", "space_group": "P4/mmm", "property": "orbital make-up of the electronic states", "method": {"name": "r²SCAN, with Löwdin's projections of the states", "program": "our DFT code", "known_error": "In our tests on 61 crystals, our DFT code and VASP agreed within 0.05 eV on a centre and 1 point on a share nine times in ten, but another choice of orbitals often changes a share by 10 to 60% of itself, and typically moves a centre by 0.1 eV, or by 0.3 for an early metal's d and 0.7 for a metal's p."}, "notes": ["Our DFT code projects the states on free atoms' orbitals, made orthogonal by Löwdin's method, and our own script averages over energy, so counts and shares are approximate.", "A shell's centre is the mean energy of the middle 80% of its filled states, over all its element's atoms, and its marks are the means around their 10% and 90% points. Its count includes its share of the bonds, so a formally empty shell has one too.", "Energies are from the Fermi level, and states are counted down to −12 eV, or −17 for Sc 3d and Al 3p. A shell may have gaps between its marks, so its centre is a mean and needn't be a level. Weight in a distant band can pull a mark far out, and the centre too.", "Densities of states are of both spins, and are converged to about 5%, except beside narrow peaks and in dips. Those at the Fermi level are averaged over about 0.1 eV, so beside a steep edge they take in its tail.", "The rest of the states lies in shells that aren't named, such as most elements' outer s, or in no orbital, as between the atoms. Most metals' empty p shells aren't projected on, so their neighbours' counts and shares take in part of that weight.", "The d shell of Sc is wide enough to take in part of the neighbours' states, so its weight in the filled states and at the Fermi level can be too high."], "caution": "The crystal's structure or ground state is in some doubt; see the notes after the results.", "values": {"filled_shells": {"Sc 3d": {"electrons_per_atom": 1.8, "centre_eV": -1.79, "lower_mark_eV": -3.9, "upper_mark_eV": -0.4}, "Ru 4d": {"electrons_per_atom": 7.5, "centre_eV": -1.88, "lower_mark_eV": -3.0, "upper_mark_eV": -1.0}, "Al 3p": {"electrons_per_atom": 2.5, "centre_eV": -2.21, "lower_mark_eV": -4.4, "upper_mark_eV": -0.5}}, "states_at_the_fermi_level_per_eV_per_atom": 0.41, "mean_states_per_eV_per_atom_in_ranges_from_the_fermi_level": {"−1.5 to 0 eV": 0.83, "−0.3 to 0 eV": 0.55, "0 to 0.3 eV": 0.38, "0 to 1.5 eV": 0.51}, "shares_at_the_fermi_level_percent": {"Sc 3d": 50, "Al 3p": 17, "Ru 4d": 16, "the rest": 17}, "states_at_the_fermi_level_per_eV_per_atom_of_its_element": {"Sc 3d": 0.41, "Ru 4d": 0.26, "Al 3p": 0.28}}, "structure": {"cell": {"a": 4.564, "c": 3.388}, "sites": [["Sc", "2e", 0, 0.5, 0.5], ["Ru", "1a", 0, 0, 0], ["Al", "1c", 0.5, 0.5, 0]], "relaxed_in": "r²SCAN", "starting_structure": "a calculated one from the Open Quantum Materials Database"}, "ground_state": {"method": "r²SCAN", "program": "our DFT code", "energy_above_hull_meV_per_atom": 60, "magnetic_order": "none"}, "notes_on_the_results": {"notes": ["Within 1.5 eV of the Fermi level the density of states, per eV and atom and averaged over about 0.1 eV, is highest (1.73) at the lower end of that range. Within 1.5 eV of the Fermi level it is lowest (0.23) at +0.70 eV.", "The remaining notes are on the crystal's structure and ground state.", "The crystal lies 60 meV per atom above another structure of this formula, one built by analogy with a form of Sc₂RuIn, in space group P4/mmm too but with its atoms arranged differently."]}, "run_times": {"this_property": ["Our DFT code, r²SCAN single point with density of states (4 atoms, 704 k-points, 4,275-point k-mesh for the density of states): 31 s on 4 vCPUs (Intel Xeon)."]}}